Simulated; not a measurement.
{"fragment": "CH3CHCH2", "formula": "C3H6", "face": "Rh(100)", "about": "Part of a network of reactions for the thermal atomic layer deposition of Rh on itself. The slab was cut from the crystal at rev-vdW-DF2's lattice (a = 3.811 Å), and is 7.6 Å thick, with its lowest 60% of atoms held. In rev-vdW-DF2 its surface energy is 14% above that of the lowest face that was tried, (111). In rev-vdW-DF2's tests of this slab with Cl, CO and an adatom, a finer k-mesh than the energies' moved an energy of adsorption by up to 0.01 eV (0.6%), a wider cell (where the site was the same) by 0.007 eV (0.4%), and more held layers by 0.02 eV (1.1%), where the percentages are of those energies' mean size.", "method": "Plane-wave PAW DFT. rev-vdW-DF2 made the structures and vibrations, from starts that learned potentials proposed, and r²SCAN+rVV10, optB88-vdW and RPBE are single points on those structures. optB88-vdW is close kin to rev-vdW-DF2, so their agreement shows little, and RPBE has no dispersion, so it binds large fragments too weakly. A star marks what is adsorbed. Each fragment is alone in its cell on a clean face, where a film that grows is crowded and rough. Energies are electronic, with no zero-point energy unless they say so. The slab is Rh80, with its lowest 48 atoms held, in a cell of 1.16 nm² by 25 Å, with a dipole correction. Its k-mesh is 2×2 shifted for structures and 3×3 for energies, which are extrapolated from a Gaussian smearing of 0.2 eV. Each energy had a search for lower electronic states. rev-vdW-DF2's also tested for a magnet, and the other methods have spin only where it found one. Free molecules and solids were relaxed in rev-vdW-DF2 too, in cells and meshes of their own, and each method has one cutoff for them and the slab. Atoms count as bonded within 1.22 times the sum of their covalent radii plus 0.1 Å, and hollows of different stacking aren't told apart. Wavenumbers are with the slab held still, so by the reduced mass the stretch of a bond to one of its atoms is too low, by up to about half where that atom is much the lighter.", "search": "The learned potential PET-MAD relaxed 112 starts, which were made by docking it at random sites. It then tried 64 changes to the lowest. Another learned potential relaxed 144 more starts. DFT relaxed 4 of the proposed structures.", "known_errors": ["Against 9 binding energies of H, O and small molecules on Ru, Rh and Ir, derived from measurements, the mean absolute error was 0.33 eV (29% of the mean size) in rev-vdW-DF2, 0.49 (43%) in r²SCAN+rVV10, 0.33 (29%) in optB88-vdW and 0.29 (25%) in RPBE. In rev-vdW-DF2, all of them were too strong. RPBE's error is mostly that of NH₃ and two alkanes, which it binds too weakly or not at all. In rev-vdW-DF2, 7 differences between them of over 0.2 eV (0.61 on average) were 25% off, and 100% had the right sign. So rev-vdW-DF2 missed our pass mark (0.2 eV and 25%, with differences under 50% off and 85% right in sign). Trends between faces are barely tested. No measured case had a halogen, a precursor or a large ligand, or was on Mo or a compound.", "A random 75 early fragments were searched again, about three times as hard and from another seed. In rev-vdW-DF2 that found a state over 0.1 eV lower (3% of a mean formation energy) in 6 of them, by at most 0.8 eV. The larger ones among them had had about 50 to 65 starts on PET-MAD, where later ones have 112."], "first_starts_that_became_something_else_on_PET-MAD": {"CH3CHCH* + H*": 2}, "adsorption_energy_eV": {"reaction": "CH3CHCH2(g) → CH3CHCH2*", "rev-vdW-DF2": -1.43, "r²SCAN+rVV10": -1.71, "optB88-vdW": -1.41, "RPBE": -0.4, "range": "1.31 eV, 106% of their mean size (0.30 eV without RPBE)", "signs": "agree"}, "formation_energy_eV": {"reaction": "3 CH4(g) → CH3CHCH2* + 3 H2(g)", "rev-vdW-DF2": 1.4, "r²SCAN+rVV10": 1.46, "optB88-vdW": 1.39, "RPBE": 2.63, "range": "1.24 eV, 72% of their mean size (0.07 eV without RPBE)", "signs": "agree"}, "desorption": {"about": "Whole, by detailed balance with an ideal gas, assuming that every collision sticks with no barrier, on 15 sites a nm². It may react sooner. The adsorbate's atoms vibrate harmonically on a rigid slab, with imaginary modes and those under 50 cm⁻¹ raised to that, which understates the entropy of what is loosely bound.", "°C": [200, 300, 400], "rev-vdW-DF2_zero_point_change_on_adsorbing_eV": -0.01, "free_energy_of_adsorption_at_10_Pa_eV": {"rev-vdW-DF2": [-0.2, 0.06, 0.32], "r²SCAN+rVV10": [-0.47, -0.21, 0.04], "optB88-vdW": [-0.17, 0.09, 0.34]}, "log10_rate_constant_per_s": {"rev-vdW-DF2": [2.0, 4.6, 6.4], "r²SCAN+rVV10": [-0.9, 2.2, 4.3], "optB88-vdW": [2.3, 4.8, 6.6], "range": [3.2, 2.6, 2.3]}, "unbound_at_this_structure_or_too_weakly_bound_for_a_rate_in": ["RPBE"]}, "in_rev-vdW-DF2": {"bonded": "C to 1 Rh (×2)", "bonds_to_the_slab_Å": {"C1–Rh(s)": [2.13], "C4–Rh(s)": [2.14]}, "own_bonds_Å": {"C1–H2": 1.1, "C1–H3": 1.1, "C1–C4": 1.46, "C4–H5": 1.1, "C4–C6": 1.51, "C6–H7": 1.12, "C6–H8": 1.1, "C6–H9": 1.11}, "bader_charge_e": -0.08, "bader_charges_e": {"C1": -0.12, "H2": 0.03, "H3": 0.03, "C4": -0.08, "H5": 0.03, "C6": 0.01, "H7": -0.01, "H8": 0.02, "H9": 0.02}, "work_function_eV": {"clean": 5.37, "with_it": 4.86}, "d_band_centre_of_the_bonded_atoms_when_clean_eV": -1.69, "largest_move_of_a_slab_atom_Å": 0.06, "wavenumbers_cm-1": "55 81 109 190 236 349 383 482 618 801 867 916 940 990 1101 1144 1294 1334 1380 1385 1418 2725 2901 2926 2939 3003 3008", "poses_and_their_eV_above_it_on_the_structures_mesh": [["C to 1 Rh (×2)", 0.0], ["C to 2 Rh; C to 1 Rh", 0.01], ["C to 2 Rh; H to 1 Rh; C to 1 Rh", 0.01]], "structure_Å": "C1 0.00 0.00 2.08; H2 0.96 0.42 2.41; H3 -0.87 0.54 2.48; C4 -0.10 -1.46 2.13; H5 0.84 -1.96 2.44; C6 -1.34 -2.06 2.74; H7 -2.27 -1.68 2.25; H8 -1.34 -3.16 2.70; H9 -1.43 -1.75 3.80; Rh(s) 0.00 0.66 0.05; Rh(s) 0.00 -1.99 0.06"}, "run_times": ["a search for a fragment's poses with the learned potential PET-MAD (89 atoms): 952 s on 16 vCPUs (Intel Xeon).", "relaxations with a learned potential, and not DFT (89 atoms): 20 s on one shared H100.", "rev-vdW-DF2 relaxation of a slab, 5 runs (80 to 89 atoms): 67 to 352 s each on 16 vCPUs (AMD EPYC, Intel Xeon).", "rev-vdW-DF2 single point on a slab, with a search for lower electronic states, 4 runs (80 to 89 atoms): 36 to 905 s each on 16 vCPUs (AMD EPYC, Intel Xeon).", "r²SCAN+rVV10 single point on a slab, with a search for lower electronic states, 2 runs (80 to 89 atoms): 157 to 301 s each on 16 vCPUs (AMD EPYC).", "optB88-vdW single point on a slab, with a search for lower electronic states, 2 runs (80 to 89 atoms): 81 to 129 s each on 16 vCPUs (AMD EPYC, Intel Xeon).", "RPBE single point on a slab, with a search for lower electronic states, 2 runs (80 to 89 atoms): 77 to 153 s each on 16 vCPUs (Intel Xeon).", "rev-vdW-DF2 force constants of an adsorbate by finite differences in the DFT code, 2 runs (89 atoms): 630 to 2,166 s each on 16 vCPUs (AMD EPYC, Intel Xeon)."]}